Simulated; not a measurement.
{"formula": "NiMnSe3", "space_group": "R-3", "property": "electric field gradients and quadrupole couplings", "method": {"name": "r²SCAN", "program": "our DFT code", "known_error": "In our tests on 74 crystals, none a known magnet or with a U, 83 quadrupole couplings lay typically 10% from the measured ones, but small ones can be far off, and in four salts with nearly degenerate d orbitals Fe's Mössbauer splittings were mostly 1.6 to 3 times too large."}, "notes": ["The gradients are for atoms at rest. Vzz is the tensor's principal value of largest size. A coupling is the size of eQVzz/h, for the isotope's tabulated quadrupole moment Q (Stone, IAEA, INDC(NDS)-0833, 2021).", "The gradient at Ni is less sure than the known error says. In our repeats of gradients over 0.3 × 10²¹ V/m² that passed our other checks, our DFT code's and VASP's sizes differed by over a quarter at 17 of 48 sites of Ni and 12 of 44 of Ir, against 4% of all others.", "The remaining notes are on the crystal's structure and ground state.", "Without a U, r²SCAN can turn an insulating sulfide or selenide with moments into a metal, as r²SCAN did GaV₄S₈ in our tests, though most such metals had no gap in HSE06 either.", "r²SCAN can give a metal moments that are too large, or that the real one lacks, and can choose the wrong order."], "caution": "Some of these results are doubtful; see the notes after them.", "values": {"sites": {"Ni": {"Vzz_1e21_V_per_m2": -0.43, "asymmetry": 0.0, "isotope": "61Ni", "quadrupole_coupling_size_MHz": 1.68, "highest_NQR_line_MHz": 0.842}, "Mn": {"Vzz_1e21_V_per_m2": 0.43, "asymmetry": 0.0, "Vzz_axis": "along c", "isotope": "55Mn", "quadrupole_coupling_size_MHz": 3.43, "highest_NQR_line_MHz": 1.03}, "Se": {"Vzz_1e21_V_per_m2": -14.1, "asymmetry": 0.53}}}, "structure": {"cell": {"a": 6.288, "c": 16.64}, "sites": [["Ni", "6c", 0, 0, 0.1539], ["Mn", "6c", 0, 0, 0.3432], ["Se", "18f", 0.0014, 0.3128, 0.7518]], "relaxed_in": "r²SCAN", "starting_structure": "a calculated one from the Alexandria database"}, "ground_state": {"method": "r²SCAN", "program": "our DFT code", "energy_above_hull_meV_per_atom": 82, "magnetic_order": "ferrimagnetic", "kind_of_order_is_decided_in_this_method": false}, "notes_on_the_results": {"notes": ["By Löwdin's projections, Mn's d orbitals hold 5.45 electrons, and dxy + dx²−y² − (dxz + dyz)/2 − dz² is 0.00, with z along the axis of Vzz. These counts move charge from anions to cations, so they compare only between sites with like neighbours, and to about 0.03 electron. A positive imbalance makes Vzz more positive, but uneven p orbitals, which aren't counted, often outweigh it.", "At Ni and Se, a coarser mesh of k-points may change the gradient by up to a quarter, or by 0.04 × 10²¹ V/m² where it is small.", "The gradients are those of the magnetic state, whose order, uneven filling of the orbitals or slight distortion can give a site a gradient or an asymmetry that the structure's symmetry forbids. Where it makes a site's atoms differ, the largest is given. Vzz runs from +0.26 to +0.43 at Mn, from −0.43 to +0.17 at Ni and from −14.1 to −13.2 at Se. An NQR line leaves out the hyperfine field of that order, which would split it.", "The remaining notes are on the crystal's structure and ground state.", "The magnetic order is undecided, since the lowest states are too close to rank with confidence.", "In its magnetic order, a distortion shifts atoms by up to 0.03 Å, which is averaged out in the structure that is given."]}, "run_times": {"this_property": ["Our DFT code, r²SCAN single point with electric field gradients, 2 runs (10 atoms, spin-polarised): 2.2 min (10×10×10 k-mesh) and 3.6 min (13×13×13 k-mesh) on 16 vCPUs (AMD EPYC).", "Our DFT code, r²SCAN single point (10 atoms, 8×8×8 k-mesh, spin-polarised): 75 s on 16 vCPUs (AMD EPYC).", "Together these used 1.9 vCPU-hours."]}}